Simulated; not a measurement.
{"material": "amorphous Al₄₂B₂₉Ca₁₇Si₁₂ oxide", "family": "silicate glasses and oxynitrides", "design": {"base": "Al", "second": "B", "second_percent": 29, "third": "Si", "third_percent": 12, "fourth": "Ca", "fourth_percent": 17, "nitrogen": 0}, "nominal_atomic_percent": {"Al": 16.97, "B": 11.72, "Ca": 6.87, "O": 59.6, "Si": 4.85}, "method": "One cell of this glass, which learned potentials quenched from the melt and DFT then relaxed. One cell's values scatter about the glass's. Springs kept the hot anions from pairing. So fast a quench leaves more disorder than a real glass has, and the composition may really crystallise or unmix. VASP then calculated the cells in r²SCAN+rVV10 at one k-point, without spin. A cell counts as relaxed if no force is over 0.15 eV/Å. A learned potential proposes how the ions follow a strain or a field, and directions in which it slides are pinned. That can leave one cell's modulus a fifth too high. The moduli are Voigt's averages, an upper bound. Neighbours are counted within 1.32 times the cation's usual distance to its three nearest anions, and their means are over the cations. The mean bond length averages each kind of bond's median. The formation energy is from the elements' crystals and molecules, whose runs had their own cutoff and k-meshes, with no correction. The electrons' responses are plain r²SCAN's. The spectrum is of independent electrons on a finer mesh, with the empty bands raised by HSE06's shift. Tauc's line is fitted where α is 30,000 to 200,000 per cm, and no gap is given where it ends well below the cells' lowest transitions. The index is at 633 nm, from ε∞ in a finite field, with that spectrum's dispersion.", "check_against_measurements": {"summary": "Against measurements on dense films and bulk glasses of oxides and oxynitrides, this method's mean error, and its root-mean-square error in a change, were: density 1% low and 5% (45 cases); Young's modulus 18% low and 21% (29 cases); index 1% high and 3% (34 cases); dielectric constant κ 3% low and 37% (76 cases); Tauc gap 13% low and 23% (31 cases, and 1 with no value). Over amorphous materials of all sorts, they were 1% high and 2% for 50 bond lengths, and 1% high and 13% for 53 coordination numbers. No formation energy or thermal conductivity was compared.", "properties": {"density": {"bar": "met", "least_change_taken_as_resolved": "12%"}, "Young's modulus": {"bar": "missed, with an error in a change of 21% (23% among films), against a bar of 11% and 64% for predicting no change", "least_change_taken_as_resolved": "26%"}, "refractive index": {"bar": "missed, with an error in a change of 4.1% among films, against a bar of 3.5% and 19% for predicting no change", "least_change_taken_as_resolved": "7%"}, "dielectric constant κ": {"bar": "missed, with an error in a change of 37% (45% among films), against a bar of 15% and 90% for predicting no change", "least_change_taken_as_resolved": "45%"}, "Tauc gap": {"bar": "missed, with an error in a change of 23%, against a bar of 9% and 39% for predicting no change", "least_change_taken_as_resolved": "26%"}, "mean bond length": {"bar": "missed, with an error in a change of 2.7% among films, against a bar of 2% and 22% for predicting no change", "least_change_taken_as_resolved": "4%"}, "mean coordination number": {"bar": "missed, with an error in a change of 13% (15% among films), against a bar of 10% and 69% for predicting no change", "least_change_taken_as_resolved": "17%"}}}, "atoms_in_the_cell": {"Al": 16, "B": 12, "Ca": 7, "O": 59, "Si": 5}, "density_g_per_cm3": 2.534, "youngs_modulus_gpa": 74.459, "mean_coordination": 4.325, "mean_bond_length_angstrom": 1.848, "formation_energy_ev_per_atom": -2.994, "bulk_modulus_gpa": 54.294, "shear_modulus_gpa": 29.282, "failures": [], "structure_from_the_learned_potential": {"cubic_cell_side_angstrom": 10.83, "positions_angstrom": {"Al": [[7.848, 7.673, 7.212], [5.071, 7.391, 8.333], [2.864, 7.163, 2.51], [8.757, 4.37, 7.41], [10.459, 10.532, 10.177], [0.645, 1.056, 8.101], [4.474, 9.912, 2.642], [7.671, 8.324, 9.803], [5.717, 0.436, 4.556], [4.684, 9.424, 10.586], [2.07, 8.484, 4.519], [10.797, 2.76, 5.366], [3.0, 1.941, 3.589], [1.092, 0.313, 5.189], [7.811, 2.476, 3.57], [1.347, 5.529, 4.48]], "B": [[5.731, 9.614, 6.832], [5.414, 7.387, 1.907], [0.939, 4.454, 1.909], [9.357, 4.861, 4.047], [9.127, 2.229, 8.784], [10.382, 8.098, 9.091], [9.598, 8.134, 0.656], [0.383, 8.093, 2.474], [3.754, 3.27, 7.809], [9.517, 0.513, 4.328], [7.419, 10.781, 10.714], [7.198, 1.804, 1.458]], "Ca": [[9.077, 10.352, 6.969], [6.367, 2.069, 7.052], [10.609, 1.647, 2.027], [7.851, 8.463, 3.802], [5.862, 4.854, 2.855], [1.12, 5.267, 7.708], [2.55, 9.279, 8.027]], "O": [[1.604, 1.973, 4.721], [2.804, 1.712, 10.468], [5.449, 0.01, 6.257], [8.833, 3.553, 8.946], [9.447, 1.96, 4.395], [1.738, 5.122, 2.654], [6.623, 9.716, 10.252], [2.573, 6.795, 4.254], [10.274, 3.747, 6.712], [0.864, 0.154, 0.53], [9.107, 6.102, 7.161], [1.366, 7.591, 1.689], [4.343, 6.472, 1.885], [0.48, 8.319, 3.797], [2.13, 1.641, 2.122], [8.526, 10.583, 4.728], [9.216, 6.195, 4.393], [0.554, 6.47, 5.816], [4.211, 10.613, 9.316], [2.313, 4.562, 5.576], [6.838, 6.864, 5.975], [3.224, 8.846, 3.221], [4.104, 0.607, 3.722], [2.699, 3.876, 8.259], [1.93, 9.722, 5.739], [10.656, 4.322, 4.21], [3.613, 10.479, 1.047], [4.268, 3.181, 6.498], [7.073, 4.324, 6.79], [10.356, 1.702, 9.322], [10.484, 8.616, 10.477], [4.553, 2.361, 8.589], [0.147, 3.769, 1.246], [8.335, 1.407, 8.04], [3.883, 3.417, 3.789], [4.119, 8.043, 9.629], [9.92, 8.319, 1.963], [6.61, 1.931, 4.714], [8.763, 10.625, 10.642], [2.375, 0.964, 7.998], [10.753, 0.1, 3.865], [6.059, 9.928, 3.487], [6.527, 2.808, 2.067], [0.068, 1.1, 6.437], [7.052, 9.337, 7.106], [9.168, 8.238, 5.956], [0.527, 7.422, 8.539], [4.909, 5.84, 7.544], [5.116, 5.129, 5.073], [0.28, 10.22, 8.568], [6.756, 1.034, 0.397], [6.535, 7.032, 2.533], [4.742, 8.71, 7.137], [8.368, 1.483, 2.129], [8.415, 7.611, 0.343], [6.799, 7.293, 8.724], [5.16, 8.653, 1.353], [9.059, 8.399, 8.621], [8.263, 4.198, 3.636]], "Si": [[3.82, 4.12, 5.24], [6.022, 5.55, 6.398], [9.821, 6.785, 5.815], [3.532, 1.214, 9.12], [2.38, 0.717, 0.832]]}}, "structure_relaxed_by_dft": {"cubic_cell_side_angstrom": 10.808, "positions_angstrom": {"Al": [[7.841, 7.664, 7.206], [5.048, 7.357, 8.337], [2.815, 7.096, 2.51], [8.739, 4.365, 7.401], [10.431, 10.532, 10.167], [0.639, 1.058, 8.073], [4.446, 9.875, 2.642], [7.65, 8.314, 9.783], [5.675, 0.422, 4.562], [4.659, 9.4, 10.572], [2.063, 8.466, 4.514], [10.783, 2.752, 5.341], [3.0, 1.95, 3.579], [1.122, 0.322, 5.178], [7.798, 2.457, 3.563], [1.357, 5.507, 4.493]], "B": [[5.704, 9.588, 6.831], [5.394, 7.367, 1.914], [1.015, 4.506, 1.86], [9.352, 4.844, 4.026], [9.098, 2.226, 8.779], [10.372, 8.101, 9.076], [9.566, 8.133, 0.667], [0.338, 8.077, 2.5], [3.759, 3.271, 7.8], [9.538, 0.494, 4.278], [7.385, 10.758, 10.671], [7.176, 1.797, 1.444]], "Ca": [[9.056, 10.334, 6.932], [6.349, 2.063, 7.036], [10.602, 1.733, 2.004], [7.808, 8.421, 3.821], [5.81, 4.818, 2.808], [1.101, 5.245, 7.739], [2.506, 9.224, 8.025]], "O": [[1.625, 1.988, 4.725], [2.793, 1.716, 10.435], [5.405, 0.011, 6.264], [8.82, 3.556, 8.943], [9.444, 1.948, 4.358], [1.805, 5.138, 2.65], [6.58, 9.694, 10.216], [2.572, 6.782, 4.278], [10.237, 3.731, 6.684], [0.857, 0.17, 0.545], [9.088, 6.094, 7.165], [1.302, 7.537, 1.709], [4.314, 6.457, 1.884], [0.452, 8.285, 3.829], [2.135, 1.682, 2.109], [8.554, 10.531, 4.674], [9.205, 6.17, 4.398], [0.56, 6.429, 5.83], [4.168, 10.572, 9.296], [2.32, 4.536, 5.576], [6.835, 6.867, 5.958], [3.171, 8.816, 3.18], [4.076, 0.596, 3.718], [2.71, 3.886, 8.254], [1.938, 9.702, 5.735], [10.665, 4.308, 4.171], [3.611, 10.474, 1.049], [4.284, 3.177, 6.486], [7.066, 4.317, 6.766], [10.33, 1.687, 9.314], [10.466, 8.609, 10.469], [4.56, 2.353, 8.581], [0.226, 3.836, 1.178], [8.305, 1.403, 8.034], [3.897, 3.414, 3.776], [4.093, 8.003, 9.634], [9.865, 8.345, 1.982], [6.61, 1.893, 4.713], [8.727, 10.582, 10.601], [2.365, 0.985, 7.959], [10.794, 0.121, 3.821], [6.018, 9.879, 3.514], [6.491, 2.772, 2.085], [0.064, 1.094, 6.409], [7.036, 9.325, 7.084], [9.16, 8.222, 5.958], [0.551, 7.436, 8.519], [4.903, 5.821, 7.521], [5.117, 5.13, 5.048], [0.286, 10.203, 8.559], [6.725, 1.039, 0.377], [6.511, 6.995, 2.54], [4.724, 8.675, 7.145], [8.37, 1.496, 2.09], [8.398, 7.589, 0.333], [6.782, 7.28, 8.705], [5.149, 8.639, 1.357], [9.043, 8.385, 8.603], [8.265, 4.173, 3.609]], "Si": [[3.83, 4.115, 5.23], [6.021, 5.548, 6.373], [9.812, 6.771, 5.815], [3.521, 1.208, 9.086], [2.375, 0.732, 0.832]]}}, "run_times": ["melt and quench on the learned potential PET-MAD-S 1.6 (with VASP's single points, to correct its pressure), 6 runs (99 to 104 atoms): 5,958 to 11,538 s each on 4 vCPUs (AMD EPYC, Intel Xeon).", "r²SCAN+rVV10 relaxation in VASP, 6 runs (99 to 104 atoms): 247 to 990 s each on 16 vCPUs (AMD EPYC, Intel Xeon).", "r²SCAN response to a field in VASP, 4 runs (99 to 104 atoms): 798 to 1,669 s each on 16 vCPUs (AMD EPYC).", "r²SCAN+rVV10 force constants in VASP, 4 runs (99 to 104 atoms): 513 to 739 s each on 16 vCPUs (AMD EPYC).", "r²SCAN+rVV10 elastic constants in VASP, 6 runs (99 to 104 atoms): 705 to 1,365 s each on 16 vCPUs (AMD EPYC).", "HSE06 levels in VASP, 4 runs (99 to 104 atoms): 156 to 180 s each on 16 vCPUs (AMD EPYC).", "r²SCAN optical spectrum in VASP, 4 runs (99 to 104 atoms): 411 to 1,553 s each on 16 vCPUs (AMD EPYC)."]}